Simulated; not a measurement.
{"formula": "Ba2Ag3US6", "space_group": "C2/m", "property": "electric field gradients and quadrupole couplings", "method": {"name": "r²SCAN+rVV10", "program": "dft", "known_error": "In our tests on 74 crystals, none a known magnet or with a U, 83 quadrupole couplings lay typically 10% from the measured ones, but small ones can be far off, and in four salts with nearly degenerate d orbitals Fe's Mössbauer splittings were mostly 1.6 to 3 times too large."}, "notes": ["The gradients are for atoms at rest. Vzz is the tensor's principal value of largest size. A coupling is the size of eQVzz/h, for the isotope's tabulated quadrupole moment Q (Stone, IAEA, INDC(NDS)-0833, 2021). A site's number counts its element's sites in the structure's order.", "Spin–orbit coupling is left out, which can move the gradients at and beside U. In our tests it moved some heavy elements' by next to nothing, and Bi's in Bi₂Se₃ by over half.", "The gradients are those of the magnetic state, whose order, uneven filling of the orbitals or slight distortion can give a site a gradient or an asymmetry that the structure's symmetry forbids. Where it makes a site's atoms differ, the largest is given. An NQR line leaves out the hyperfine field of that order, which would split it.", "The remaining notes are on the crystal's structure and ground state.", "A partly filled 5f shell has several states in r²SCAN, and a calculation can end in one that is up to 0.1 eV per atom above the lowest, with another gap and another ranking of the magnetic orders.", "The ground state's moments on uranium are the spins alone, without the orbital moments that spin–orbit coupling brings. The real moments on uranium, and their order, may be quite different, or they may vanish.", "r²SCAN puts the filled 5f levels of uranium too high and the empty ones too low, so the real gap may be much wider than r²SCAN's.", "r²SCAN+rVV10 can choose the wrong magnetic order, or give one to a crystal that really has none."], "caution": "The crystal's structure or ground state is in some doubt; see the notes after the results.", "structure": {"cell": {"a": 7.425, "b": 14.074, "c": 6.024, "beta": 113.13}, "sites": [["Ag", "2a", 0, 0, 0], ["Ag", "4g", 0, 0.378, 0], ["Ba", "4h", 0, 0.1778, 0.5], ["U", "2d", 0, 0.5, 0.5], ["S", "4i", 0.2505, 0, 0.6996], ["S", "8j", 0.2229, 0.3605, 0.7812]], "relaxed_in": "r²SCAN+rVV10", "starting_structure": "a calculated one from the Alexandria database"}, "values": {"sites": {"Ag1": {"Vzz_1e21_V_per_m2": 8.72, "asymmetry": 0.13}, "Ag2": {"Vzz_1e21_V_per_m2": -8.97, "asymmetry": 0.33}, "Ba": {"Vzz_1e21_V_per_m2": -8.22, "asymmetry": 0.45, "isotope": "137Ba", "quadrupole_coupling_size_MHz": 46.9, "highest_NQR_line_MHz": 24.2}, "U": {"Vzz_1e21_V_per_m2": null}, "S1": {"Vzz_1e21_V_per_m2": -2.0, "asymmetry": 0.5, "Vzz_axis": "at 13° to its shortest bond (to U)", "isotope": "33S", "quadrupole_coupling_size_MHz": 3.35, "highest_NQR_line_MHz": 1.74}, "S2": {"Vzz_1e21_V_per_m2": 4.18, "asymmetry": 0.54, "Vzz_axis": "at 19° to its shortest bond (to Ag)", "isotope": "33S", "quadrupole_coupling_size_MHz": 7.01, "highest_NQR_line_MHz": 3.67}}}, "ground_state": {"method": "r²SCAN+rVV10", "program": "dft", "energy_above_hull_meV_per_atom": 39, "magnetic_order": "antiferromagnetic", "kind_of_order_is_decided_in_this_method": false}, "notes_on_the_results": {"notes": ["In 10²¹ V/m², Vzz comes out as +21.3 (asymmetry 0.72) at U. That isn't given as a value, since the f shell may be partly filled, and this calculation can't be relied on for which of its orbitals are filled.", "By Löwdin's projections, S1's p orbital along the axis of Vzz holds 1.54 electrons, and the two across it 1.57 each on average; S2's p orbital along the axis of Vzz holds 1.55 electrons, and the two across it 1.58 each on average. These counts move charge from anions to cations, so they compare only between sites with like neighbours, and to about 0.03 electron. In our tests an imbalance of under 0.2 electron followed the gradient poorly.", "The remaining notes are on the crystal's structure and ground state.", "The magnetic order is undecided, since the lowest states are too close to rank with confidence.", "The gap depends on the order: in r²SCAN+rVV10 and on the same k-points, another state, with a net moment of 1.0 μB per formula unit, has a gap that is 0.09 eV narrower."]}, "run_times": {"this_property": ["r²SCAN+rVV10 single point with electric field gradients (24 atoms, 80 k-points, spin-polarised): 3.7 min on 16 vCPUs (Intel Xeon).", "r²SCAN+rVV10 single point (24 atoms, 80 k-points, spin-polarised): 2.9 min on 16 vCPUs (AMD EPYC).", "Together these used 1.8 vCPU-hours."]}}